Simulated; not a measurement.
{"formula": "La3AsO3", "space_group": "C2/m", "property": "electronic permittivity and Born charges", "method": {"name": "HSE06 perturbation theory, with the ions held, on the structure from r²SCAN", "program": "dft", "known_error": "In our tests of HSE06 on 19 crystals without moments, the electronic permittivity was typically 2% from the measured one, and at worst 35% too low."}, "notes": ["The indices and the reflectance, at normal incidence, hold well below the gap and above the vibrations, and the polarisability is by Clausius and Mossotti's relation. A single permittivity is a mean over directions, and the single index and the reflectance follow from the mean electronic permittivity. The principal indices are listed lowest first, and the birefringence is their spread.", "Tensors have x along a and y in the plane of a and b, and a Born tensor is that of the atom at its site's listed position, with a row for each direction of the field. An element's sites are numbered in the structure's order.", "The structure's stability wasn't tested in HSE06.", "The remaining notes are on the crystal's structure and ground state.", "The gap in r²SCAN is typically 20 to 30% too narrow, by our tests."], "caution": "Some of these results are doubtful; see the notes after them.", "values": {"electronic_permittivity": 6.5, "refractive_index": 2.55, "principal_refractive_indices": [2.387, 2.451, 2.791], "birefringence": 0.404, "reflectance_below_the_gap": 0.191, "electronic_polarisability_Å3_per_formula_unit": 22.8, "electronic_permittivity_tensor": [[5.71, 0, 0.05], [0, 7.79, 0], [0.05, 0, 6.0]], "born_charges_e": [{"site": "La1", "mean": 4.06, "tensor": [[4.43, 0, -0.01], [0, 4.51, 0], [0.03, 0, 3.25]]}, {"site": "La2", "mean": 4.26, "tensor": [[3.37, 0, 0.45], [0, 4.64, 0], [0.52, 0, 4.75]]}, {"site": "La3", "mean": 4.28, "tensor": [[4.49, 0, -0.74], [0, 4.58, 0], [-0.54, 0, 3.77]]}, {"site": "As", "mean": -3.22, "tensor": [[-2.54, 0, -0.07], [0, -4.29, 0], [-0.04, 0, -2.82]]}, {"site": "O1", "mean": -3.09, "tensor": [[-4.08, 0, -0.26], [0, -3.18, 0], [-0.42, 0, -2.01]]}, {"site": "O2", "mean": -3.05, "tensor": [[-3.68, 0, 0.47], [0, -3.06, 0], [0.4, 0, -2.41]]}, {"site": "O3", "mean": -3.24, "tensor": [[-2.0, 0, 0.17], [0, -3.21, 0], [0.06, 0, -4.53]]}]}, "structure": {"cell": {"a": 13.771, "b": 4.002, "c": 12.224, "beta": 118.62}, "sites": [["La", "4i", 0.1158, 0, 0.4491], ["La", "4i", 0.1271, 0, 0.8874], ["La", "4i", 0.3405, 0, 0.7902], ["As", "4i", 0.3749, 0, 0.317], ["O", "4i", 0.0657, 0, 0.2082], ["O", "4i", 0.3114, 0, 0.587], ["O", "4i", 0.3384, 0, 0.9902]], "relaxed_in": "r²SCAN", "starting_structure": "a calculated one from the Open Quantum Materials Database"}, "ground_state": {"method": "r²SCAN", "program": "dft", "energy_above_hull_meV_per_atom": 26, "magnetic_order": "none"}, "notes_on_the_results": {"notes": ["Those differ slightly, which adds to the error of any difference between the runs, and can by itself fail a check.", "The field's first k-mesh was too coarse, so HSE06's response is from a finer one.", "Where the gap without exact exchange is narrow or closed, as it is here, HSE06's electronic permittivity can be far off."]}, "run_times": {"this_property": ["HSE06 single point (14 atoms, 36 k-points): 20 s on 16 vCPUs (AMD EPYC).", "HSE06 DFPT permittivity and Born charges with their ground state (14 atoms, 36 k-points): 22 min on 32 vCPUs (Intel Xeon).", "r²SCAN DFPT permittivity and Born charges with their ground state (14 atoms, 36 k-points): 2.7 min on 16 vCPUs (Intel Xeon).", "r²SCAN DFPT permittivity and Born charges with their ground state (14 atoms, 108 k-points, further k-points of its own for the field's response): 2.2 min on 16 vCPUs (AMD EPYC).", "HSE06 DFPT permittivity and Born charges with their ground state (14 atoms, 108 k-points, further k-points of its own for the field's response): 17 min on 32 vCPUs (Intel Xeon).", "Together these used 22 vCPU-hours."]}}